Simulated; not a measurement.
{"formula": "HgBeO2", "space_group": "I-42d", "property": "electronic permittivity and Born charges", "method": {"name": "HSE06 perturbation theory, with the ions held, on the structure from r²SCAN", "program": "dft", "known_error": "In our tests of HSE06 on 19 crystals without moments, the electronic permittivity was typically 2% from the measured one, and at worst 35% too low."}, "notes": ["The indices and the reflectance, at normal incidence, hold well below the gap and above the vibrations, and the polarisability is by Clausius and Mossotti's relation. A single permittivity is a mean over directions, and the single index and the reflectance follow from the mean electronic permittivity. The principal indices are listed lowest first, and the birefringence is their spread.", "Tensors have x along a and y in the plane of a and b, and a Born tensor is that of the atom at its site's listed position, with a row for each direction of the field.", "The values leave out spin–orbit coupling."], "caution": "Some of these results are doubtful; see the notes after them.", "structure": {"cell": {"a": 4.696, "c": 7.843}, "sites": [["Hg", "4a", 0, 0, 0], ["Be", "4b", 0, 0, 0.5], ["O", "8d", 0.3635, 0.25, 0.125]], "relaxed_in": "r²SCAN", "starting_structure": "a calculated one from the Alexandria database"}, "values": {"electronic_permittivity": 5.19, "refractive_index": 2.28, "principal_refractive_indices": [2.222, 2.305, 2.305], "birefringence": 0.083, "reflectance_below_the_gap": 0.152, "electronic_polarisability_Å3_per_formula_unit": 6.01, "electronic_permittivity_tensor": [[5.31, 0, 0], [0, 5.31, 0], [0, 0, 4.94]], "born_charges_e": [{"site": "Hg", "mean": 2.66, "tensor": [[2.69, -0.31, 0], [0.31, 2.69, 0], [0, 0, 2.59]]}, {"site": "Be", "mean": 1.95, "tensor": [[2.01, 0.58, 0], [-0.58, 2.01, 0], [0, 0, 1.82]]}, {"site": "O", "mean": -2.3, "tensor": [[-2.25, 0, 0], [0, -2.45, 0.12], [0, 0, -2.21]]}]}, "ground_state": {"method": "r²SCAN", "program": "dft", "energy_above_hull_meV_per_atom": 148, "magnetic_order": "none"}, "notes_on_the_results": {"notes": ["Where the gap without exact exchange is narrow or closed, as it is here, HSE06's electronic permittivity can be far off.", "The structure's stability wasn't tested in HSE06. In r²SCAN a vibration at Γ is imaginary, at 38i cm⁻¹.", "The remaining notes are on the crystal's structure and ground state.", "In r²SCAN, a gap as narrow as this crystal's is often half the real one, or less."]}, "run_times": {"this_property": ["HSE06 single point (8 atoms, 5×5×5 k-mesh): 23 s on 16 vCPUs (Intel Xeon).", "HSE06 DFPT permittivity and Born charges with their ground state (8 atoms, 5×5×5 k-mesh, further k-points of its own for the field's response): 67 s on 16 vCPUs (Intel Xeon).", "Together these used 24 vCPU-minutes."]}}